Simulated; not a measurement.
{"formula": "Cs2NaSmCl6", "space_group": "Fm-3m", "property": "effective masses", "method": {"name": "r²SCAN+rVV10 without spin–orbit coupling or phonons, as the bare bands' conductivity masses, averaged over each edge's carriers at 300 K", "program": "Our DFT code and BoltzTraP2 26.3.1", "known_error": "We have no test with 4f electrons in the core, and in our tests against HSE06 with spin–orbit coupling, r²SCAN's mean masses were 8% off for the electrons of 12 semiconductors and 13% off for the holes of nine, which were mostly too light."}, "notes": ["The distance to the next band is the least at one k-point, among the states within 0.1 eV of the edge.", "Real 4f levels, which are left out, can lie within the gap, and then take the place of a band edge.", "Spin–orbit coupling splits a degenerate valence top, and in our tests on nine cubic crystals made the holes' density-of-states mass 1.8 times lighter.", "The remaining notes are on the crystal's structure and ground state.", "Sm is calculated as trivalent, with its 4f electrons held in the core, so their moment and levels are left out. Its PAW file is pslibrary's, regenerated with an added f projector that was set by agreement with VASP.", "The gap in r²SCAN+rVV10 is usually too narrow, but the 4f levels that are left out, above all Pr's and Tb's, can really lie inside a wide gap, and make the real one narrower still."], "values": {"electron_mass_mₑ": 1.7, "electron_density_of_states_mass_mₑ": 3.7, "effective_density_of_conduction_states_at_300_K_per_cm3": 1.8e+20, "conduction_bottom_at": "Γ", "distance_to_the_next_conduction_band_eV": 0.0, "hole_mass_mₑ": 2.5, "hole_density_of_states_mass_mₑ": 9.1, "effective_density_of_valence_states_at_300_K_per_cm3": 6.9e+20, "valence_top_at": "Γ", "distance_to_the_next_valence_band_eV": 0.0}, "structure": {"cell": {"a": 10.742}, "sites": [["Cs", "8c", 0.25, 0.25, 0.25], ["Na", "4a", 0, 0, 0], ["Sm", "4b", 0.5, 0.5, 0.5], ["Cl", "24e", 0.2511, 0, 0]], "relaxed_in": "r²SCAN+rVV10", "starting_structure": "a calculated one from the Materials Project"}, "ground_state": {"method": "r²SCAN+rVV10", "program": "our DFT code", "energy_above_hull_meV_per_atom": 0, "magnetic_order_without_4f_moments": "none"}, "notes_on_the_results": {"notes": ["Three bands meet at the conduction bottom.", "Three bands meet at the valence top."]}, "run_times": {"this_property": ["Our DFT code, r²SCAN+rVV10 single point with band energies, 3 runs (10 atoms, 3×3×3 k-mesh): from 6 s (bands at 12 k-points) to 9 s (bands at 16 k-points) on 4 vCPUs (AMD EPYC), summing to 21 s.", "Our DFT code, r²SCAN+rVV10 single point with band energies, 4 runs (10 atoms, 3×3×3 k-mesh): from 5 s (bands at 80 k-points) to 15 s (bands at 320 k-points) on 16 vCPUs (AMD EPYC), summing to 40 s.", "BoltzTraP2, band interpolation and Boltzmann transport (10 atoms, 9 bands, 206 irreducible k-points): 17 s on 4 vCPUs (AMD EPYC).", "Together these used 13 vCPU-minutes."]}}